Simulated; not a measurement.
{"material": "amorphous Zn₀.₉Ti₀.₁O₁.₁ on monolayer MoS₂", "family": "amorphous insulators on monolayer channels", "design": {"channel": "MoS2", "host": "Zn", "guest": "Ti", "share": 0.1, "nitrogen": 0}, "what": "one cell of amorphous Zn₀.₉Ti₀.₁O₁.₁", "formula": "Ti6Zn58O70", "method": "Quenched from the melt with the learned potential PET-MAD, which also gave the vibrations, and relaxed with its cell in r²SCAN (our DFT code). The gap with vibrations is from one snapshot, so its difference from the gap at rest is noisy. A gap is at Γ. It passes over one filled level for every 20 anions, and up to as many empty ones that are spread over fewer than ten atoms. The optical permittivity is from r²SCAN in VASP.", "check_against_measurements": {"summary": "This method failed its check, against 20 barriers for holes by photoemission on MoS₂ and WS₂ of one or more layers. A change of insulator was 1.31 eV off (root mean square), where 0.5 was allowed and predicting no change gives 1.28. The values were 1.0 eV off, and the worst, one each of TiO₂ and ZnO, 2.5 eV. Three changes of channel on silica were 0.95 eV off, against 0.57. Six conduction edges by internal photoemission were from 0.4 eV too low to 1.4 eV too high. These figures are from before hydrogen was tethered to the anions in the melt. The channel's gap, which the barrier for electrons subtracts, is unchecked, as are the density, the permittivity and the bonds.", "properties": {}}, "caveats": ["By our own rule, a cell is partly crystallised if its cations' strongest Bragg peak is over half a perfect crystal's. Glassy ones have 0.15 to 0.4 of it, and some lie between.", "The hybrid's gaps of these glasses can miss those of real films by about 2 eV either way. Silica's is 9.9 eV against a measured 8.9 (Afanas'ev and Stesmans, 2000)."], "quench_ps": 15.3, "partly_crystallised": false, "density_g_cm3": 5.216, "optical_permittivity_zz": 4.196, "gap_ev": {"r2scan": 1.803, "hse06": 3.002, "dielectric_dependent_pbe0": 3.616, "dielectric_dependent_pbe0_with_vibrations": 3.29}, "cations": {"Ti": {"anions_around": 5.0, "median_bond_angstrom": 1.879}, "Zn": {"anions_around": 3.948, "median_bond_angstrom": 1.98}}, "largest_force_left_ev_angstrom": 0.057, "structure_from_learned_potential": {"lattice_angstrom": [[11.857, 0.0, 0.0], [0.0, 11.857, 0.0], [0.0, 0.0, 11.857]], "sites_fractional": [["O", 0.4766, 0.0585, 0.523], ["O", 0.0914, 0.4437, 0.6046], ["O", 0.5851, 0.2205, 0.6962], ["Zn", 0.9348, 0.1758, 0.13], ["O", 0.6912, 0.9535, 0.519], ["Zn", 0.8611, 0.6875, 0.6158], ["Zn", 0.6456, 0.6563, 0.4337], ["Zn", 0.6249, 0.1327, 0.0195], ["Zn", 0.5989, 0.5242, 0.6396], ["O", 0.7716, 0.1655, 0.5208], ["O", 0.0253, 0.2395, 0.4975], ["Zn", 0.132, 0.777, 0.2278], ["Zn", 0.2704, 0.2504, 0.7302], ["O", 0.6286, 0.4662, 0.7873], ["Zn", 0.4845, 0.3066, 0.6019], ["Zn", 0.5463, 0.416, 0.3998], ["O", 0.9189, 0.5825, 0.719], ["Ti", 0.6231, 0.1203, 0.4645], ["O", 0.8289, 0.3247, 0.3258], ["Zn", 0.1891, 0.5199, 0.2821], ["Ti", 0.8824, 0.572, 0.0194], ["O", 0.0306, 0.8261, 0.8394], ["O", 0.5761, 0.9397, 0.1467], ["O", 0.1871, 0.9315, 0.2045], ["O", 0.1871, 0.0031, 0.4864], ["Zn", 0.6102, 0.5615, 0.9195], ["O", 0.5821, 0.7947, 0.3726], ["O", 0.2347, 0.6684, 0.2933], ["Zn", 0.0886, 0.1018, 0.5783], ["O", 0.1026, 0.1862, 0.1439], ["O", 0.5485, 0.5245, 0.0719], ["O", 0.922, 0.3403, 0.0914], ["Zn", 0.3051, 0.4289, 0.5211], ["Zn", 0.4759, 0.7901, 0.811], ["Zn", 0.9293, 0.436, 0.2294], ["O", 0.4312, 0.6441, 0.7629], ["O", 0.9869, 0.9531, 0.0906], ["O", 0.9799, 0.9715, 0.5981], ["Zn", 0.4531, 0.0502, 0.1882], ["Zn", 0.1124, 0.1554, 0.3066], ["Zn", 0.6663, 0.9972, 0.8178], ["Zn", 0.6745, 0.5164, 0.1858], ["Zn", 0.3133, 0.3064, 0.2719], ["O", 0.4716, 0.4646, 0.5429], ["O", 0.0981, 0.4771, 0.1607], ["Ti", 0.1232, 0.5938, 0.6206], ["Zn", 0.2866, 0.7136, 0.4295], ["O", 0.9617, 0.5071, 0.3833], ["O", 0.3273, 0.3489, 0.111], ["O", 0.4626, 0.3812, 0.2687], ["O", 0.8096, 0.044, 0.752], ["O", 0.0459, 0.7115, 0.5521], ["Zn", 0.0655, 0.3921, 0.4471], ["O", 0.5188, 0.1887, 0.1356], ["Zn", 0.8397, 0.1875, 0.8313], ["O", 0.3698, 0.7994, 0.5249], ["Zn", 0.1528, 0.5856, 0.0442], ["Zn", 0.4162, 0.6131, 0.0632], ["Zn", 0.306, 0.557, 0.8038], ["Zn", 0.477, 0.9004, 0.4578], ["O", 0.0212, 0.5512, 0.9551], ["O", 0.1143, 0.1933, 0.7152], ["Zn", 0.824, 0.0248, 0.5877], ["O", 0.2716, 0.161, 0.3329], ["O", 0.1664, 0.6322, 0.7612], ["O", 0.9613, 0.0993, 0.3013], ["Zn", 0.9243, 0.9134, 0.748], ["O", 0.8689, 0.72, 0.9806], ["O", 0.1488, 0.75, 0.062], ["O", 0.8637, 0.3134, 0.7301], ["Zn", 0.0142, 0.6558, 0.8277], ["Zn", 0.0723, 0.8737, 0.4989], ["O", 0.7023, 0.236, 0.9155], ["O", 0.5955, 0.6809, 0.5886], ["Zn", 0.1806, 0.8733, 0.8583], ["Zn", 0.8623, 0.0125, 0.0014], ["O", 0.2197, 0.399, 0.3801], ["Zn", 0.4249, 0.6712, 0.6059], ["O", 0.7409, 0.9248, 0.947], ["Zn", 0.7594, 0.7747, 0.8728], ["O", 0.2979, 0.5369, 0.9777], ["Zn", 0.2577, 0.9827, 0.3386], ["Zn", 0.4878, 0.0705, 0.6921], ["Zn", 0.1422, 0.0389, 0.0808], ["Zn", 0.5916, 0.8648, 0.0102], ["Zn", 0.7997, 0.4541, 0.4292], ["O", 0.323, 0.3938, 0.7916], ["O", 0.2627, 0.5893, 0.5481], ["O", 0.7381, 0.446, 0.5792], ["O", 0.1792, 0.2952, 0.9383], ["Zn", 0.7783, 0.3415, 0.0145], ["O", 0.772, 0.1207, 0.1171], ["O", 0.8091, 0.8806, 0.2612], ["O", 0.7792, 0.4959, 0.9368], ["O", 0.5304, 0.0292, 0.9252], ["Ti", 0.3688, 0.023, 0.9121], ["Zn", 0.7155, 0.9928, 0.2072], ["O", 0.3267, 0.2691, 0.5737], ["Zn", 0.0017, 0.8141, 0.0116], ["Zn", 0.717, 0.2375, 0.2394], ["Zn", 0.5784, 0.3135, 0.8352], ["Zn", 0.7313, 0.2879, 0.6246], ["Zn", 0.0965, 0.1593, 0.877], ["O", 0.8341, 0.5593, 0.1654], ["Zn", 0.0937, 0.3364, 0.072], ["O", 0.186, 0.0277, 0.919], ["Zn", 0.0108, 0.3125, 0.6624], ["O", 0.4187, 0.7608, 0.1122], ["O", 0.9484, 0.141, 0.9425], ["O", 0.3423, 0.8723, 0.8716], ["O", 0.4116, 0.9485, 0.3107], ["O", 0.3624, 0.1199, 0.7868], ["O", 0.6025, 0.7322, 0.9132], ["O", 0.6625, 0.5207, 0.3498], ["O", 0.5749, 0.2641, 0.4626], ["O", 0.6647, 0.3549, 0.1387], ["Zn", 0.9571, 0.9394, 0.2571], ["Ti", 0.4996, 0.3411, 0.1201], ["Ti", 0.3134, 0.3729, 0.9529], ["O", 0.6529, 0.1041, 0.3202], ["Zn", 0.8056, 0.47, 0.7579], ["Zn", 0.3269, 0.1319, 0.4863], ["O", 0.5517, 0.9162, 0.7269], ["Zn", 0.6535, 0.8302, 0.6294], ["Zn", 0.2937, 0.8586, 0.0943], ["O", 0.345, 0.0212, 0.0654], ["O", 0.7972, 0.8042, 0.7163], ["O", 0.809, 0.7085, 0.4652], ["O", 0.4687, 0.3309, 0.9552], ["O", 0.0272, 0.8133, 0.3478], ["Zn", 0.5021, 0.8188, 0.2372], ["Zn", 0.7434, 0.852, 0.3991], ["Zn", 0.8913, 0.199, 0.4103], ["Zn", 0.9562, 0.6723, 0.3973]]}, "structure_after_r2scan": {"lattice_angstrom": [[11.641, -0.082, 0.148], [-0.082, 11.601, -0.108], [0.148, -0.108, 12.259]], "sites_fractional": [["O", 0.4751, 0.0556, 0.5235], ["O", 0.0974, 0.4417, 0.5995], ["O", 0.58, 0.2244, 0.696], ["Zn", 0.9353, 0.1743, 0.1526], ["O", 0.6899, 0.9515, 0.5164], ["Zn", 0.8614, 0.6836, 0.6154], ["Zn", 0.6432, 0.6549, 0.4371], ["Zn", 0.6235, 0.1261, 0.0263], ["Zn", 0.5878, 0.5322, 0.6507], ["O", 0.7688, 0.1677, 0.5227], ["O", 0.0218, 0.239, 0.5013], ["Zn", 0.1346, 0.7699, 0.2279], ["Zn", 0.2733, 0.2479, 0.7307], ["O", 0.6301, 0.469, 0.7895], ["Zn", 0.4831, 0.3093, 0.6016], ["Zn", 0.541, 0.4167, 0.4019], ["O", 0.9252, 0.5809, 0.7167], ["Ti", 0.6227, 0.1185, 0.4631], ["O", 0.826, 0.3213, 0.326], ["Zn", 0.1977, 0.5136, 0.2729], ["Ti", 0.8839, 0.5708, 0.0205], ["O", 0.0274, 0.8289, 0.8402], ["O", 0.5804, 0.944, 0.144], ["O", 0.1775, 0.9351, 0.2097], ["O", 0.1888, 0.0052, 0.4857], ["Zn", 0.6171, 0.5545, 0.9281], ["O", 0.5839, 0.7907, 0.3648], ["O", 0.2483, 0.6672, 0.2832], ["Zn", 0.0875, 0.1041, 0.5792], ["O", 0.1071, 0.1905, 0.1522], ["O", 0.5512, 0.5257, 0.0775], ["O", 0.9226, 0.3368, 0.099], ["Zn", 0.2982, 0.4267, 0.5175], ["Zn", 0.4798, 0.7834, 0.8074], ["Zn", 0.9274, 0.4397, 0.2313], ["O", 0.4336, 0.6385, 0.7469], ["O", 0.9857, 0.9623, 0.0894], ["O", 0.9781, 0.9702, 0.5993], ["Zn", 0.4473, 0.0494, 0.1873], ["Zn", 0.1182, 0.1541, 0.3078], ["Zn", 0.6644, 0.9985, 0.8227], ["Zn", 0.6762, 0.5204, 0.1912], ["Zn", 0.3147, 0.3046, 0.2672], ["O", 0.4664, 0.4668, 0.5432], ["O", 0.097, 0.4845, 0.1588], ["Ti", 0.121, 0.597, 0.6218], ["Zn", 0.2852, 0.7118, 0.4211], ["O", 0.9598, 0.5043, 0.3828], ["O", 0.3278, 0.3634, 0.1141], ["O", 0.4648, 0.3839, 0.2689], ["O", 0.8067, 0.0436, 0.7482], ["O", 0.0421, 0.7121, 0.5537], ["Zn", 0.063, 0.3923, 0.4468], ["O", 0.5162, 0.1903, 0.1373], ["Zn", 0.84, 0.1896, 0.8262], ["O", 0.3638, 0.8035, 0.5168], ["Zn", 0.1546, 0.5871, 0.0421], ["Zn", 0.4188, 0.6163, 0.0611], ["Zn", 0.3059, 0.5549, 0.8021], ["Zn", 0.4807, 0.8983, 0.4505], ["O", 0.0247, 0.5504, 0.9524], ["O", 0.1128, 0.194, 0.716], ["Zn", 0.8213, 0.0271, 0.5896], ["O", 0.2788, 0.1591, 0.3333], ["O", 0.1694, 0.6357, 0.7572], ["O", 0.9638, 0.0978, 0.3054], ["Zn", 0.9228, 0.9142, 0.747], ["O", 0.8674, 0.7192, 0.9781], ["O", 0.1462, 0.7541, 0.0644], ["O", 0.8601, 0.3157, 0.7272], ["Zn", 0.014, 0.6543, 0.8292], ["Zn", 0.0716, 0.8732, 0.4985], ["O", 0.7, 0.2285, 0.9179], ["O", 0.5895, 0.6847, 0.5842], ["Zn", 0.1819, 0.8721, 0.8518], ["Zn", 0.8628, 0.0219, 1.0], ["O", 0.2186, 0.3983, 0.3767], ["Zn", 0.4144, 0.6759, 0.5984], ["O", 0.7411, 0.9274, 0.9455], ["Zn", 0.7598, 0.7747, 0.8723], ["O", 0.302, 0.5427, 0.9719], ["Zn", 0.2555, 0.9767, 0.3394], ["Zn", 0.4862, 0.0665, 0.6868], ["Zn", 0.1492, 0.045, 0.0809], ["Zn", 0.584, 0.8632, 0.0103], ["Zn", 0.7944, 0.4507, 0.4316], ["O", 0.329, 0.3894, 0.7995], ["O", 0.2587, 0.5941, 0.5412], ["O", 0.7326, 0.4525, 0.5789], ["O", 0.1838, 0.2909, 0.9461], ["Zn", 0.783, 0.3293, 0.0179], ["O", 0.7738, 0.1215, 0.121], ["O", 0.8158, 0.8759, 0.2623], ["O", 0.7814, 0.4881, 0.9414], ["O", 0.5275, 0.0245, 0.9299], ["Ti", 0.3664, 0.0218, 0.9111], ["Zn", 0.7218, 0.988, 0.209], ["O", 0.3216, 0.2677, 0.5756], ["Zn", 1.0, 0.8212, 0.0096], ["Zn", 0.7081, 0.2385, 0.2417], ["Zn", 0.5794, 0.309, 0.8373], ["Zn", 0.7283, 0.2932, 0.6253], ["Zn", 0.0981, 0.1583, 0.8733], ["O", 0.8378, 0.565, 0.164], ["Zn", 0.0933, 0.3367, 0.0738], ["O", 0.1862, 0.0272, 0.9201], ["Zn", 0.0104, 0.3141, 0.6608], ["O", 0.4242, 0.7693, 0.1058], ["O", 0.9466, 0.1465, 0.933], ["O", 0.3439, 0.8675, 0.8683], ["O", 0.4124, 0.9465, 0.3085], ["O", 0.3634, 0.1155, 0.7882], ["O", 0.5988, 0.7275, 0.9132], ["O", 0.6631, 0.52, 0.3495], ["O", 0.57, 0.2636, 0.4626], ["O", 0.6678, 0.3563, 0.1401], ["Zn", 0.9689, 0.9348, 0.2525], ["Ti", 0.5008, 0.3473, 0.1224], ["Ti", 0.318, 0.3745, 0.9556], ["O", 0.6541, 0.1002, 0.3223], ["Zn", 0.8042, 0.4734, 0.7606], ["Zn", 0.3266, 0.1304, 0.4842], ["O", 0.5531, 0.9174, 0.7282], ["Zn", 0.6561, 0.8318, 0.6288], ["Zn", 0.2893, 0.8591, 0.0947], ["O", 0.3383, 0.0216, 0.0649], ["O", 0.7945, 0.7983, 0.7185], ["O", 0.8087, 0.7099, 0.4706], ["O", 0.4722, 0.3291, 0.9605], ["O", 0.0333, 0.8088, 0.3506], ["Zn", 0.5059, 0.819, 0.2344], ["Zn", 0.7488, 0.8516, 0.3981], ["Zn", 0.8892, 0.1991, 0.412], ["Zn", 0.9566, 0.6701, 0.4013]]}, "run_times": ["r²SCAN and HSE06 on the channel in our DFT code, 2 runs (3 to 12 atoms): 8 to 30 s each on 16 vCPUs (AMD EPYC, Intel Xeon).", "melt, quench and vibrations of the glass with PET-MAD, 6 runs (134 atoms): 3,195 to 3,720 s each on 4 vCPUs (AMD EPYC).", "r²SCAN relaxation of the glass in our DFT code, 6 runs (134 atoms): 201 to 1,244 s each on 16 vCPUs (AMD EPYC).", "levels of the glass in our DFT code, once with HSE06 and twice with dielectric-dependent PBE0, 6 runs (134 atoms): 561 to 861 s each on 16 vCPUs (AMD EPYC).", "melt and quench of the film with PET-MAD, 16 runs (159 atoms): 2,853 to 3,255 s each on 4 vCPUs (AMD EPYC).", "relaxation of the sheet on the film with PET-MAD and D3, 16 runs (195 atoms): 641 to 997 s each on 4 vCPUs (AMD EPYC).", "r²SCAN+rVV10 relaxation of the stack in our DFT code, 16 runs (195 atoms): 71 to 270 s each on 16 vCPUs (AMD EPYC, Intel Xeon)."]}